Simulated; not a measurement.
{"formula": "La3GaO6", "space_group": "Cmc2_1", "property": "piezoelectric response", "method": {"name": "r²SCAN, from the Berry phases and stresses of strained cells, the Born charges and the vibrations at Γ, at 0 K", "program": "dft", "known_error": "In our tests of r²SCAN on three crystals like wurtzite, d₃₃ was 2 to 20% from the measured one, and a soft crystal's coefficients, or those whose electrons' and atoms' parts largely cancel, can be much further off."}, "notes": ["The coefficients are the independent ones of one domain, in Voigt's notation, with x along a and y in the plane of a and b. e is for a held strain, and d for a free crystal.", "The remaining notes are on the crystal's structure and ground state.", "The gap in r²SCAN is typically 20 to 30% too narrow, by our tests."], "values": {"largest_longitudinal_e_C_per_m2": 0.09, "largest_longitudinal_d_pC_per_N": 1.8, "largest_shear_d_pC_per_N": 4.9, "size_of_hydrostatic_d_pC_per_N": 1.9, "largest_longitudinal_g_mV_m_per_N": 11.6, "largest_thickness_coupling_k2_percent": 0.0, "largest_shear_thickness_coupling_k2_percent": 0.6, "largest_clamped_film_e31f_C_per_m2": 0.35, "largest_harvesting_figure_GPa": 0.9, "e_C_per_m2": {"e15": 0.2, "e24": 0.09, "e31": -0.22, "e32": -0.38, "e33": -0.06}, "d_pC_per_N": {"d15": 4.9, "d24": 2.0, "d31": -0.7, "d32": -2.1, "d33": 0.9}, "elastic_constants_GPa": {"C11": 193, "C12": 75.3, "C13": 90.2, "C22": 191, "C23": 91.5, "C33": 230, "C44": 46.9, "C55": 40.6, "C66": 34.5}}, "structure": {"cell": {"a": 9.403, "b": 11.829, "c": 5.684}, "sites": [["La", "4a", 0, 0.1053, 0], ["La", "8b", 0.1937, 0.3929, 0.0375], ["Ga", "4a", 0, 0.3085, 0.5751], ["O", "4a", 0, 0.286, 0.2537], ["O", "4a", 0, 0.4547, 0.6992], ["O", "8b", 0.1516, 0.2402, 0.7364], ["O", "8b", 0.159, 0.0114, 0.2719]], "relaxed_in": "r²SCAN", "starting_structure": "a calculated one from the Materials Project"}, "ground_state": {"method": "r²SCAN", "program": "dft", "energy_above_hull_meV_per_atom": 0, "magnetic_order": "none"}, "notes_on_the_results": {"notes": ["The longitudinal e is largest in size along (x, y, z) = (0.00, 0.73, 0.69), at −0.09 C/m². Of that, −0.03 comes from the electrons with the atoms held, and −0.06 from the atoms' shifts, to which the vibration at 154 cm⁻¹ (56% O, 22% La and 22% Ga, by kinetic energy) gives −0.17.", "A plate's most nearly longitudinal thickness vibration has a coupling k² of under 0.1%, however the plate is cut. A shear thickness vibration's k² is up to 0.6%, with the normal along a.", "In a film that its substrate holds in the plane, the transverse coefficient e₃₁,f, which is the charge on its faces for a stretch in the plane, is up to 0.35 C/m² in size, with the film's normal along c. The harvesting figure e₃₁,f²/ε is up to 0.9 GPa, with the normal along c, where the film's relative permittivity is 16.5.", "In size, the largest longitudinal d is 1.8 pC/N, along (x, y, z) = (0.76, 0.00, 0.65). The largest voltage coefficient g of a plate with electrodes on its faces, which is d over the free crystal's permittivity, both along its normal, is 11.6 mV m/N, along (x, y, z) = (0.74, 0.00, 0.67). The largest shear coefficient of any cut is 4.9 pC/N in size, with the field along a, and the shear in a plane that contains the field. The hydrostatic coefficient, which is the polarisation that an equal pressure on all sides gives, is 1.9 pC/N in size. For a field along the polar axis, in whichever sense gives the larger result, the least of the three principal strain coefficients is −0.9 pC/N."]}, "run_times": {"this_property": ["r²SCAN DFPT Γ-point phonons, permittivity and Born charges with their ground state (20 atoms, 32 k-points, 128-point k-mesh for the field's response in a reduced basis): 9.5 min on 16 vCPUs (AMD EPYC).", "r²SCAN single point with Berry-phase polarisation, 7 runs (20 atoms, 80 k-points): 56 to 76 s each on 4 vCPUs (AMD EPYC), summing to 8.2 min.", "Together these used 3.1 vCPU-hours."]}}